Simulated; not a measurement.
{"formula": "Rb2NaGdF6", "space_group": "Fm-3m", "property": "band gap and magnetic moments under pressure", "method": {"name": "r²SCAN, from cells of slightly less and more volume with the shape and atoms relaxed, at 0 K", "program": "dft", "known_error": "In our tests of r²SCAN on nine mostly stiff crystals without moments, the gap's dE/d ln V was on average 1.0 eV from the measured one and its dE/dP 7 meV per GPa, though a soft crystal's error per GPa can be many times that, and those tests say nothing of a magnet's slopes."}, "notes": ["The remaining notes are on the crystal's structure and ground state.", "The gap of a halide in r²SCAN is typically 25 to 35% too narrow, by our tests.", "r²SCAN can choose the wrong magnetic order, or give one to a crystal that really has none."], "caution": "Some of these results are doubtful; see the notes after them.", "structure": {"cell": {"a": 8.906}, "sites": [["Rb", "8c", 0.25, 0.25, 0.25], ["Na", "4a", 0, 0, 0], ["Gd", "4b", 0.5, 0.5, 0.5], ["F", "24e", 0.2527, 0, 0]], "relaxed_in": "r²SCAN", "starting_structure": "a calculated one from the Open Quantum Materials Database"}, "values": {"gap_slope_with_pressure_meV_per_GPa": 2.0, "gap_slope_with_log_volume_eV": -0.08, "least_direct_gap_slope_with_log_volume_eV": -2.34, "log_moment_slope_with_log_volume": 0.01, "hydrostatic_bulk_modulus_GPa": 39.9}, "ground_state": {"method": "r²SCAN", "program": "dft", "energy_above_hull_meV_per_atom": 23, "band_gap_eV": 6.29, "magnetic_order": "ferromagnetic", "kind_of_order_is_decided_in_this_method": false}, "notes_on_the_results": {"notes": ["With 2% less and more volume (steps of 0.02 in ln V), and the shape and atoms relaxed, in the same magnetic order, the pressure changes by +0.84 and −0.75 GPa, which is a bulk modulus of 39.9 GPa.", "The r²SCAN gap changes by +1 meV when squeezed and by −2 meV when stretched, so dE/d ln V is −0.08 eV and dE/dP is 2.0 meV per GPa.", "The least direct gap changes by +47 meV when squeezed and by −47 meV when stretched, so its dE/d ln V is −2.34 eV and its dE/dP is 58.6 meV per GPa.", "The integral of the spin density's size, which is 0.70 μB per atom, changes by −0.01% when squeezed and by +0.01% when stretched, so d ln m/d ln V is 0.01. The net moment doesn't change.", "A slope of under 1 eV in the volume is within the method's error, so even its sign is unsure.", "The remaining notes are on the crystal's structure and ground state.", "The magnetic order is undecided, since the lowest states are too close to rank with confidence."]}, "run_times": {"this_property": ["r²SCAN relaxation in a fixed cell, 3 runs (10 atoms, 6×6×6 k-mesh, spin-polarised): from 7 s (3 steps) to 18 s (2 steps) on 16 vCPUs (Intel Xeon), summing to 36 s.", "r²SCAN single point with band energies, 3 runs (10 atoms, 6×6×6 k-mesh, bands at 22 k-points, spin-polarised): 12 to 20 s each on 4 vCPUs (Intel Xeon), summing to 44 s.", "Together these used 13 vCPU-minutes."]}}